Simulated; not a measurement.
{"formula": "Zn2Te3O8", "space_group": "C2/c", "property": "point defect", "of": {"defect": "Te on Zn's site"}, "method": {"name": "HSE06 supercell at one k-point, with the atoms held where r²SCAN left them after a search in PBEsol, and corrected for its size", "program": "VASP 6.6.1, with our DFT code for the band gap and the permittivities, and pydefect 0.10.1 for the correction", "known_error": "This sort of defect wasn't checked systematically, but donors' levels deeper than 0.1 eV were 0.3 eV from measured ones on average, and anion vacancies' 0.5 eV."}, "notes": ["Charges from +4 to −4 were calculated, in a supercell of 78 atoms whose images lie 10.0 Å apart. There, at one mean-value k-point, away from Γ, VASP relaxed 38 defect structures with PBEsol, and then, with r²SCAN, the best at each charge that the defect held. A relaxation stops, often at its first step in the second functional, once it is predicted to gain under 4 meV more in the first or 8 meV in the second, and that gain is counted. One that runs out of steps may have up to 50 meV left. The size correction (after Kumagai and Oba) uses a static permittivity of 10 to 29 by axis.", "Only the nearest neighbours are listed, so longer bonds may be left out.", "The remaining notes are on the crystal's structure and ground state.", "The gap in r²SCAN is typically 20 to 30% too narrow, by our tests."], "caution": "Some of these results are doubtful; see the notes after them.", "structure": {"cell": {"a": 12.696, "b": 5.192, "c": 11.833, "beta": 99.71}, "sites": [["Zn", "8f", 0.2275, 0.2197, 0.3427], ["Te", "4e", 0, 0.8664, 0.25], ["Te", "8f", 0.1368, 0.2035, 0.0534], ["O", "8f", 0.0815, 0.0908, 0.3545], ["O", "8f", 0.1133, 0.1037, 0.6411], ["O", "8f", 0.1971, 0.388, 0.1863], ["O", "8f", 0.2355, 0.5179, 0.4624]], "relaxed_in": "r²SCAN", "starting_structure": "a measured one from the Crystallography Open Database"}, "values": {"host_band_gap_eV": 4.75, "stable_charges": null, "transition_levels": [{"charges": "+4/+2", "above_valence_band_eV": null, "below_conduction_band_eV": null}, {"charges": "+2/0", "above_valence_band_eV": 2.69, "below_conduction_band_eV": 2.07}, {"charges": "0/-2", "above_valence_band_eV": 2.93, "below_conduction_band_eV": 1.82}, {"charges": "-2/-4", "above_valence_band_eV": null, "below_conduction_band_eV": null}]}, "ground_state": {"method": "r²SCAN", "program": "our DFT code", "energy_above_hull_meV_per_atom": 0, "magnetic_order": "none"}, "notes_on_the_results": {"notes": ["VASP then ran HSE06 on nine of the defect's structures and on the perfect cell, with the atoms held. Those are the states that were stable in r²SCAN or might become so, and the hybrid hasn't tested any other charge. The valence-band top is the perfect cell's highest level, moved by r²SCAN's step from its k-point to the true top, and the gap of 4.8 eV is HSE06's by our DFT code. These values leave out spin–orbit coupling, which narrows the ground state's gap by 0.03 eV.", "The study in r²SCAN has these doubts. At a charge of +4, but for the move of the valence-band top to HSE06's, holes are bound hardly more deeply than in the perfect crystal, if at all, and may lie on the host. So that charge isn't counted. At a charge of −4, but for the move of the conduction-band bottom to HSE06's, electrons are bound hardly more deeply than in the perfect crystal, if at all, and may lie on the host. So that charge isn't counted. Whether a charge more positive than +2 is stable isn't known, since that turns on an energy that this method can't give. Whether a charge more negative than −2 is stable isn't known, since that turns on an energy that this method can't give. The hybrid ran only on its structures, so a level beside a charge of +4 and −4 isn't settled here either.", "As the Fermi level rises through the gap, the defect's charge seems to go from +4 to +2, then 0, then −2, then −4. (+4/+2) isn't settled, and came out 1.37 eV above the valence-band top and 3.38 eV below the conduction-band bottom. It takes more than one electron at once (negative U), and there the charge +3 lies 0.41 eV higher. (+2/0) lies 2.69 eV above the valence-band top and 2.07 eV below the conduction-band bottom. It takes more than one electron at once (negative U), and there the charge +1 lies 0.81 eV higher. (0/−2) lies 2.93 eV above the valence-band top and 1.82 eV below the conduction-band bottom. It takes more than one electron at once (negative U), and there the charge −1 lies 0.22 eV higher. (−2/−4) isn't settled, and came out 4.09 eV above the valence-band top and 0.66 eV below the conduction-band bottom. It takes more than one electron at once (negative U), and there the charge −3 lies 0.40 eV higher.", "Counting from the valence-band top, the study from r²SCAN's energies, in the same gap, has (+4/+2) at 1.34 eV; (+2/0) at 2.55 eV; (0/−2) at 2.85 eV; (−2/−4) at 3.94 eV. Not all of that study's levels are settled.", "At a charge of +4, it has 6 O at 1.90 to 2.06 Å, where Zn had 5 O at 2.00 to 2.20 Å. At a charge of +2, it has 4 O at 1.96 to 2.17 Å, where Zn had 5 O at 2.00 to 2.20 Å (of which 1 O is now 2.44 Å away). At a charge of 0, it has 2 O at 1.89 to 1.99 Å, where Zn had 5 O at 2.00 to 2.20 Å (of which 3 O are now 2.42 to 2.96 Å away), and lies 0.8 Å off the site, and one O atom has moved 1.6 Å off its site. At a charge of −2, it has 1 O at 1.97 Å, where Zn had 5 O at 2.00 to 2.20 Å (of which 4 O are now 2.56 to 3.38 Å away), and lies 1.2 Å off the site, and one O atom has moved 1.8 Å off its site. At a charge of −4, it has 2 O at 1.95 to 2.08 Å, where Zn had 5 O at 2.00 to 2.20 Å (of which 3 O are now 2.76 to 3.51 Å away), and lies 1.2 Å off the site, and one O atom has moved 1.8 Å off its site.", "At a charge of 0, HSE06 leaves a force of 0.8 eV/Å, net of any in the perfect cell, on an atom, so that state might gain up to some tenths of an eV by relaxing.", "HSE06 often makes so wide a gap too narrow, by a few tenths of an eV or, in the widest, by over 2 eV, so levels may lie further from one edge or both than is given, and one just inside the true gap may be missed."]}, "run_times": {"this_property": ["Our DFT code, r²SCAN single point (26 atoms, 24 k-points): 10 s on 4 vCPUs (AMD EPYC 9R45).", "Our DFT code, HSE06 single point with band energies (26 atoms, 16 k-points, bands at 4 k-points): 2.2 min on 16 vCPUs (AMD EPYC).", "Our DFT code, r²SCAN single point with band energies (26 atoms, 60 k-points, bands at 4 k-points): 21 s on 4 vCPUs (Intel Xeon 6975P-C).", "Our DFT code, r²SCAN DFPT Γ-point phonons, permittivity and Born charges with their ground state (26 atoms, 24 k-points, further k-points of its own for the field's response): 78 s on 16 vCPUs (Intel Xeon).", "pydefect, finite-size charge corrections, 49 runs: 2 to 4 s each on 4 vCPUs (AMD EPYC), summing to 2.4 min.", "Its runs, timed or not, include those on the perfect crystal, and the semilocal search for the defect's structures."]}}